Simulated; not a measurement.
{"fragment": "cyclo[CH2CH2CH2CHCH]", "formula": "C5H8", "face": "RhAl(110)", "about": "Part of a network of reactions for the thermal atomic layer deposition of RhAl on itself. The slab was cut from the crystal at rev-vdW-DF2's lattice (a = 2.990 Å), and is 6.4 Å thick, with its lowest 50% of atoms held and Al and Rh outermost. In rev-vdW-DF2 it had the lowest surface energy of 8 endings of 5 low-index faces that aren't polar, each in its smallest cell, at chemical potentials midway between those of the film's equilibria with its two neighbouring solids. In rev-vdW-DF2's tests of this slab with Cl, CO and an adatom, a finer k-mesh than the energies' moved an energy of adsorption by up to 0.04 eV (2.3%), a wider cell (where the site was the same) by 0.009 eV (0.5%), and more held layers by 0.06 eV (3.7%), where the percentages are of those energies' mean size.", "method": "Plane-wave PAW DFT. rev-vdW-DF2 made the structures and vibrations, from starts that learned potentials proposed, and r²SCAN+rVV10, optB88-vdW and RPBE are single points on those structures. optB88-vdW is close kin to rev-vdW-DF2, so their agreement shows little, and RPBE has no dispersion, so it binds large fragments too weakly. A star marks what is adsorbed. Each fragment is alone in its cell on a clean face, where a film that grows is crowded and rough. Energies are electronic, with no zero-point energy unless they say so. The slab is Al32Rh32, with its lowest 32 atoms held, in a cell of 1.01 nm² by 25 Å, with a dipole correction. Its k-mesh is 2×2 shifted for structures and 3×3 for energies, which are extrapolated from a Gaussian smearing of 0.2 eV. Each energy had a search for lower electronic states. rev-vdW-DF2's also tested for a magnet, and the other methods have spin only where it found one. Free molecules and solids were relaxed in rev-vdW-DF2 too, in cells and meshes of their own, and each method has one cutoff for them and the slab. Atoms count as bonded within 1.22 times the sum of their covalent radii plus 0.1 Å, and hollows of different stacking aren't told apart. Wavenumbers are with the slab held still, so by the reduced mass the stretch of a bond to one of its atoms is too low, by up to about half where that atom is much the lighter.", "search": "The learned potential PET-MAD relaxed 112 starts, which were made by docking it at random sites. It then tried 96 changes to the lowest. Another learned potential relaxed 144 more starts. DFT relaxed 4 of the proposed structures.", "known_errors": ["Against 9 binding energies of H, O and small molecules on Ru, Rh and Ir, derived from measurements, the mean absolute error was 0.33 eV (29% of the mean size) in rev-vdW-DF2, 0.49 (43%) in r²SCAN+rVV10, 0.33 (29%) in optB88-vdW and 0.29 (25%) in RPBE. In rev-vdW-DF2, all of them were too strong. RPBE's error is mostly that of NH₃ and two alkanes, which it binds too weakly or not at all. In rev-vdW-DF2, 7 differences between them of over 0.2 eV (0.61 on average) were 25% off, and 100% had the right sign. So rev-vdW-DF2 missed our pass mark (0.2 eV and 25%, with differences under 50% off and 85% right in sign). Trends between faces are barely tested. No measured case had a halogen, a precursor or a large ligand, or was on Mo or a compound.", "A random 75 early fragments were searched again, about three times as hard and from another seed. In rev-vdW-DF2 that found a state over 0.1 eV lower (3% of a mean formation energy) in 6 of them, by at most 0.8 eV. The larger ones among them had had about 50 to 65 starts on PET-MAD, where later ones have 112."], "adsorption_energy_eV": {"reaction": "cyclo[CH2CH2CH2CHCH](g) → cyclo[CH2CH2CH2CHCH]*", "rev-vdW-DF2": -1.2, "r²SCAN+rVV10": -1.39, "optB88-vdW": -1.14, "RPBE": -0.07, "range": "1.32 eV, 139% of their mean size (0.25 eV without RPBE)", "signs": "agree"}, "formation_energy_eV": {"reaction": "5 CH4(g) → cyclo[CH2CH2CH2CHCH]* + 6 H2(g)", "rev-vdW-DF2": 3.61, "r²SCAN+rVV10": 4.04, "optB88-vdW": 3.66, "RPBE": 5.3, "range": "1.69 eV, 41% of their mean size (0.43 eV without RPBE)", "signs": "agree"}, "desorption": {"about": "Whole, by detailed balance with an ideal gas, assuming that every collision sticks with no barrier, on 15 sites a nm². It may react sooner. The adsorbate's atoms vibrate harmonically on a rigid slab, with imaginary modes and those under 50 cm⁻¹ raised to that, which understates the entropy of what is loosely bound.", "°C": [200, 300, 400], "rev-vdW-DF2_zero_point_change_on_adsorbing_eV": 0.0, "free_energy_of_adsorption_at_10_Pa_eV": {"rev-vdW-DF2": [0.13, 0.41, 0.68], "r²SCAN+rVV10": [-0.05, 0.22, 0.49], "optB88-vdW": [0.19, 0.46, 0.73]}, "log10_rate_constant_per_s": {"rev-vdW-DF2": [5.4, 7.5, 9.0], "r²SCAN+rVV10": [3.4, 5.9, 7.6], "optB88-vdW": [6.0, 8.0, 9.4], "range": [2.6, 2.1, 1.8]}, "unbound_at_this_structure_or_too_weakly_bound_for_a_rate_in": ["RPBE"]}, "in_rev-vdW-DF2": {"bonded": "C to 1 Rh (×2)", "bonds_to_the_slab_Å": {"C1–Rh(s)": [2.27], "C3–Rh(s)": [2.27]}, "own_bonds_Å": {"C1–C3": 1.42, "C3–C5": 1.52, "C5–C8": 1.53, "C1–C11": 1.52, "C8–C11": 1.53}, "bader_charge_e": -0.17, "bader_charges_e": {"C1": -0.12, "C3": -0.12, "C5": 0.03, "C8": 0.03, "C11": 0.03}, "work_function_eV": {"clean": 5.05, "with_it": 4.2}, "d_band_centre_of_the_bonded_atoms_when_clean_eV": -1.61, "largest_move_of_a_slab_atom_Å": 0.23, "wavenumbers_cm-1": "63 72 88 164 231 259 335 451 576 703 809 824 863 886 894 929 980 994 1034 1071 1087 1151 1181 1228 1250 1250 1289 1369 1386 1424 1438 2649 2891 2895 2920 2922 3003 3015 3029", "poses_and_their_eV_above_it_on_the_structures_mesh": [["C to 1 Rh (×2)", 0.0], ["C to 1 Rh (×2)", 0.07], ["no bond to the slab", 0.59]], "structure_Å": "C1 0.00 0.00 2.19; H2 0.09 1.08 2.32; C3 1.16 -0.82 2.19; H4 2.15 -0.37 2.32; C5 0.86 -2.11 2.93; H6 1.35 -3.02 2.54; H7 1.24 -1.98 3.97; C8 -0.68 -2.19 2.94; H9 -1.03 -2.69 2.01; H10 -1.09 -2.77 3.78; C11 -1.12 -0.72 2.93; H12 -2.14 -0.56 2.54; H13 -1.12 -0.32 3.97; Rh(s) 0.50 -0.53 0.04"}, "run_times": ["a search for a fragment's poses with the learned potential PET-MAD (77 atoms): 322 s on 16 vCPUs (AMD EPYC).", "relaxations with a learned potential, and not DFT (77 atoms): 22 s on one shared H100.", "rev-vdW-DF2 relaxation of a slab, 5 runs (64 to 77 atoms): 21 to 504 s each on 16 vCPUs (AMD EPYC, Intel Xeon).", "rev-vdW-DF2 single point on a slab, with a search for lower electronic states, 3 runs (64 to 77 atoms): 12 to 461 s each on 16 vCPUs (AMD EPYC, Intel Xeon).", "r²SCAN+rVV10 single point on a slab, with a search for lower electronic states, 2 runs (64 to 77 atoms): 72 to 87 s each on 16 vCPUs (AMD EPYC).", "optB88-vdW single point on a slab, with a search for lower electronic states, 2 runs (64 to 77 atoms): 21 to 33 s each on 16 vCPUs (AMD EPYC).", "RPBE single point on a slab, with a search for lower electronic states, 2 runs (64 to 77 atoms): 18 to 24 s each on 16 vCPUs (AMD EPYC).", "rev-vdW-DF2 force constants of an adsorbate by finite differences in the DFT code, 3 runs (77 atoms): 265 to 449 s each on 16 vCPUs (AMD EPYC, Intel Xeon)."]}